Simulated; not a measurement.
{"formula": "AlN", "space_group": "P6_3mc", "property": "the electronic and static permittivities, Born charges and optical vibrations at Γ", "method": {"name": "the dielectric response, starting from the crystal as relaxed in r²SCAN+D4", "program": "our DFT code", "run_in": "r²SCAN+D4", "as_run": ["Our DFT code calculated the response to a field by perturbation theory in r²SCAN, and the vibrations at Γ from displacements in r²SCAN+D4, for the relaxed crystal."], "by_quantity": ["birefringence: r²SCAN, of the electrons alone, at long wavelengths; in size", "electronic permittivity: r²SCAN", "refractive index: r²SCAN, of the electrons alone, at long wavelengths"], "in_general": "Perturbation theory gives the electronic permittivity and, except in most magnets, the Born charges. Where it can't take the ground state's functional, another stands in. Harmonic vibrations give the ions' part. Against measurements, r²SCAN's electronic permittivity was typically 5% off (HSE06's 2%), at worst 31% high or 66% low, and the top frequency 3%. Across 120 crystals, r²SCAN's static permittivity was typically 4% off below 20, and 21% above. Our DFT code gives the electrons' response and force constants. A repeat uses VASP. Our own scripts take slopes where runs give only forces or Berry phases, impose symmetry and sum rules, find the modes, and apply Gonze and Lee's formulas."}, "notes": ["Our DFT code calculated the response to a field by perturbation theory in r²SCAN, and the vibrations at Γ from displacements in r²SCAN+D4, for the relaxed crystal."], "structure": {"cell": {"a": 3.099, "c": 4.963}, "sites": [["Al", "2b", "1/3", "2/3", 0], ["N", "2b", "1/3", "2/3", 0.3818]], "relaxed_in": "r²SCAN+D4", "starting_structure": "a measured one from the Crystallography Open Database"}, "values": {"electronic_permittivity": "4.19 (in r²SCAN)", "static_permittivity": 8.1, "refractive_index": "2.046 (in r²SCAN)", "birefringence": "0.047 (in r²SCAN)", "lowest_optical_vibration_at_Γ_in_cm⁻¹": 250, "highest_vibration_at_Γ_without_the_longitudinal_shift_in_cm⁻¹": 747, "highest_vibration_at_Γ_with_the_longitudinal_shift_in_cm⁻¹": 932}, "notes_on_the_results": {"notes": ["Electronic permittivity ε∞, with the ions held: 4.12 in the plane of a and b and 4.32 along c, with a mean of 4.19. Well below the gap and above the vibrations, the mean gives a refractive index of 2.046, and the birefringence is 0.047, with the higher index for a field along c.", "Born charges in e, as means over directions: Al +2.58, N −2.58. For a shift and a field along c they are +2.68 and −2.68.", "Static permittivity, with the ions free and the cell held: 7.64 in the plane of a and b and 9.04 along c, with a mean of 8.11. Of the 3.92 that the ions add to the mean, 2.35 comes from the vibration at 685 cm⁻¹ (kinetic energy 66% N and 34% Al) and 1.57 from that at 627 cm⁻¹ (66% N and 34% Al). The polar vibrations' mean frequency, weighted by what each adds and taken over inverse squares, is 660 cm⁻¹.", "Optical vibrations at Γ, without the longitudinal shift, in cm⁻¹: 250 (×2), 563, 627*, 672 (×2), 685* (×2), 747. Those marked * are infrared-active. The lowest one's kinetic energy is 71% Al and 29% N, and the highest one's 100% N. With the field that a long polar wave brings, the highest frequency in any direction is 932 cm⁻¹, and that vibration's kinetic energy is 66% N and 34% Al."]}, "run_times": {"this_calculation": ["Our DFT code, r²SCAN+D4 finite-difference Γ-point phonons with their ground state (4 atoms, 320 k-points): 33 s on 4 vCPUs (Intel Xeon).", "Our DFT code, r²SCAN DFPT permittivity and Born charges with their ground state (4 atoms, 320 k-points, 384-point k-mesh for the field's response in a reduced basis): 51 s on 4 vCPUs (Intel Xeon).", "Together these used 5.6 vCPU-minutes."]}}